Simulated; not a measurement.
{"formula": "LaAgOTe", "space_group": "P4/nmm", "property": "point defect", "of": {"defect": "La on Ag's site"}, "method": {"name": "HSE06 supercell at one k-point, with the atoms held where r²SCAN left them after a search in PBEsol, and corrected for its size", "program": "VASP 6.6.1, with our DFT code for the band gap and the permittivities, and pydefect 0.10.1 for the correction"}, "notes": ["Charges from +2 to −4 were calculated, in a supercell of 48 atoms whose images lie 9.5 Å apart. There, at one mean-value k-point, away from Γ, VASP relaxed 32 defect structures with PBEsol, and then, with r²SCAN, the best at each charge that the defect held. A relaxation stops, often at its first step in the second functional, once it is predicted to gain under 4 meV more in the first or 8 meV in the second, and that gain is counted. One that runs out of steps may have up to 50 meV left. The size correction (after Kumagai and Oba) uses a static permittivity of 17 to 21 by axis.", "The remaining notes are on the crystal's structure and ground state.", "r²SCAN puts Cu's and Ag's filled d levels too high, so such a compound's gap is typically 0.6 to 1.1 eV too narrow, and can close.", "With spin–orbit coupling a gap in r²SCAN is usually too narrow, so it needn't be nearer the real one than the gap without."], "caution": "Some of these results are doubtful; see the notes after them.", "values": {"host_band_gap_eV": 2.4, "stable_charges": [2, 1, 0, -1, -2, -3, -4], "transition_levels": [{"charges": "+2/+1", "above_valence_band_eV": 1.37, "below_conduction_band_eV": 1.03}, {"charges": "+1/0", "above_valence_band_eV": 1.62, "below_conduction_band_eV": 0.77}, {"charges": "0/-1", "above_valence_band_eV": 1.71, "below_conduction_band_eV": 0.68}, {"charges": "-1/-2", "above_valence_band_eV": 1.77, "below_conduction_band_eV": 0.63}, {"charges": "-2/-3", "above_valence_band_eV": 2.15, "below_conduction_band_eV": 0.25}, {"charges": "-3/-4", "above_valence_band_eV": 2.22, "below_conduction_band_eV": 0.18}]}, "structure": {"origin_choice": 2, "cell": {"a": 4.236, "c": 9.983}, "sites": [["Ag", "2a", 0.75, 0.25, 0], ["La", "2c", 0.25, 0.25, 0.3838], ["O", "2b", 0.75, 0.25, 0.5], ["Te", "2c", 0.25, 0.25, 0.802]], "relaxed_in": "r²SCAN", "starting_structure": "a calculated one, made by putting other elements into a structure from the Materials Project or the Crystallography Open Database and relaxing it with the learned potential PET-OMat"}, "ground_state": {"method": "r²SCAN", "program": "our DFT code", "energy_above_hull_meV_per_atom": 0, "magnetic_order": "none"}, "notes_on_the_results": {"notes": ["VASP then ran HSE06 on seven of the defect's structures and on the perfect cell, with the atoms held. Those are the states that were stable in r²SCAN or might become so, with any other spin that lay lowest in PBEsol but that neither of the two could hold, and the hybrid hasn't tested any other charge. The valence-band top is the perfect cell's highest level, moved by r²SCAN's step from its k-point to the true top, and the gap of 2.4 eV is HSE06's by our DFT code. These values leave out spin–orbit coupling, which narrows the ground state's gap by 0.23 eV.", "As the Fermi level rises through the gap, the defect's charge goes from +2 to +1, then 0, then −1, then −2, then −3, then −4. (+2/+1) lies 1.37 eV above the valence-band top and 1.03 eV below the conduction-band bottom. (+1/0) lies 1.62 eV above the valence-band top and 0.77 eV below the conduction-band bottom. (0/−1) lies 1.71 eV above the valence-band top and 0.68 eV below the conduction-band bottom. (−1/−2) lies 1.77 eV above the valence-band top and 0.63 eV below the conduction-band bottom. (−2/−3) lies 2.15 eV above the valence-band top and 0.25 eV below the conduction-band bottom. (−3/−4) lies 2.22 eV above the valence-band top and 0.18 eV below the conduction-band bottom.", "Counting from the valence-band top, the study from r²SCAN's energies, in the same gap, has (+2/+1) at 1.32 eV; (+1/0) at 1.58 eV; (0/−1) at 1.65 eV; (−1/−2) at 1.71 eV; (−2/−3) at 2.07 eV; (−3/−4) at 2.17 eV.", "At a charge of +2, it has 4 Te at 2.98 to 3.02 Å and 4 Ag at 3.23 to 3.32 Å, where Ag had 4 Te at 2.90 Å and 4 Ag at 3.00 Å. At a charge of +1, with one unpaired electron and 49% of the atoms' spin on one La, one Ag and one Te, it has 4 Te at 3.01 to 3.07 Å and 5 Ag at 3.21 to 3.50 Å, where Ag had 4 Te at 2.90 Å and 4 Ag at 3.00 Å, and one Ag atom has moved 1.0 Å towards the defect's site. At a charge of 0, with two unpaired electrons, it has 4 Te at 3.07 to 3.10 Å and 6 Ag at 3.22 to 3.56 Å, where Ag had 4 Te at 2.90 Å and 4 Ag at 3.00 Å, and 2 Ag atoms have moved 0.9 to 1.0 Å towards the defect's site. At a charge of −1, with one unpaired electron and 58% of the atoms' spin on one La, two Ag and one Te, it has 4 Te at 3.05 to 3.13 Å and 6 Ag at 3.16 to 3.62 Å, where Ag had 4 Te at 2.90 Å and 4 Ag at 3.00 Å, and 2 Ag atoms have moved 1.1 to 1.2 Å towards the defect's site. At a charge of −2, it has 4 Te at 3.09 to 3.15 Å and 6 Ag at 3.14 to 3.73 Å, where Ag had 4 Te at 2.90 Å and 4 Ag at 3.00 Å, and 2 Ag atoms have moved 1.2 to 1.3 Å towards the defect's site.", "Where La has a partly filled d or f shell, its levels are less sure, since its structures and spins come from semilocal functionals, and a hybrid too can misplace such a shell. Much of the conduction-band bottom lies on La, whose 4f levels r²SCAN misplaces, so the defect's levels are less sure than usual. That near the conduction-band bottom, and at so high a charge, (−2/−3) and (−3/−4) may not lie in the gap at all, given the error of the correction for the cell's size.", "Each charge's spin was chosen at a k-point that splits degenerate levels, and in PBEsol unless another came close there, so a higher one may be the true one. This La has its usual valence at a charge of +2, so at −2, −3 and −4 the last electrons may be trapped on the host's atoms beside it. Only the nearest neighbours are listed, so longer bonds may be left out.", "The charges 0, −1 and −3 are stable by 0.04 eV at most, which is within this method's error, so they may not all be stable."], "on_the_method": {"known_error": "This sort of defect wasn't checked systematically, but donors' levels deeper than 0.1 eV were 0.3 eV from measured ones on average, and anion vacancies' 0.5 eV."}}, "run_times": {"this_property": ["Our DFT code, r²SCAN single point (8 atoms, 64 k-points): 4 s on 4 vCPUs (AMD EPYC).", "Our DFT code, HSE06 single point with band energies (8 atoms, 64 k-points, bands at 2 k-points): 66 s on 16 vCPUs (Intel Xeon).", "Our DFT code, r²SCAN single point with band energies (8 atoms, 147 k-points, bands at 4 k-points): 6 s on 4 vCPUs (AMD EPYC).", "Our DFT code, r²SCAN DFPT Γ-point phonons, permittivity and Born charges with their ground state (8 atoms, 100 k-points, further k-points of its own for the field's response): 32 s on 16 vCPUs (AMD EPYC).", "pydefect, finite-size charge corrections, 41 runs: 2 to 4 s each on 4 vCPUs, summing to 96 s.", "Its runs, timed or not, include those on the perfect crystal, and the semilocal search for the defect's structures."]}}